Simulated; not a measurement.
{"formula": "Sr3Mn2TaO9", "space_group": "P-3m1", "property": "electric field gradients and quadrupole couplings", "method": {"name": "r²SCAN+U (U = 1.7 eV on Mn)", "program": "dft", "known_error": "In our tests on 74 crystals, none a known magnet or with a U, 83 quadrupole couplings lay typically 10% from the measured ones, but small ones can be far off, and in four salts with nearly degenerate d orbitals Fe's Mössbauer splittings were mostly 1.6 to 3 times too large."}, "notes": ["The gradients are for atoms at rest. Vzz is the tensor's principal value of largest size. A coupling is the size of eQVzz/h, for the isotope's tabulated quadrupole moment Q (Stone, IAEA, INDC(NDS)-0833, 2021). A site's number counts its element's sites in the structure's order.", "Spin–orbit coupling is left out, which can move the gradients at and beside Ta. In our tests it moved some heavy elements' by next to nothing, and Bi's in Bi₂Se₃ by over half.", "The remaining notes are on the crystal's structure and ground state.", "In our tests on oxides, the gap in r²SCAN with a U missed measured ones by 0.5 eV on average, and was about as often too wide as too narrow.", "r²SCAN+U can choose the wrong magnetic order, or give one to a crystal that really has none."], "caution": "The crystal's structure or ground state is in some doubt; see the notes after the results.", "values": {"sites": {"Sr1": {"Vzz_1e21_V_per_m2": 1.54, "asymmetry": 0.52, "isotope": "87Sr", "quadrupole_coupling_size_MHz": 11.4, "highest_NQR_line_MHz": 1.85}, "Sr2": {"Vzz_1e21_V_per_m2": 0.89, "asymmetry": 0.77, "isotope": "87Sr", "quadrupole_coupling_size_MHz": 6.53, "highest_NQR_line_MHz": 1.03}, "Mn": {"Vzz_1e21_V_per_m2": -3.18, "asymmetry": 0.02, "Vzz_axis": "towards a neighbouring O", "isotope": "55Mn", "quadrupole_coupling_size_MHz": 25.3, "highest_NQR_line_MHz": 7.6}, "Ta": {"Vzz_1e21_V_per_m2": -10.9, "asymmetry": 0.21, "isotope": "181Ta", "quadrupole_coupling_size_MHz": 834, "highest_NQR_line_MHz": 178}, "O1": {"Vzz_1e21_V_per_m2": 13.5, "asymmetry": 0.0, "isotope": "17O", "quadrupole_coupling_size_MHz": 8.38, "highest_NQR_line_MHz": 2.51}, "O2": {"Vzz_1e21_V_per_m2": 5.35, "asymmetry": 0.06, "isotope": "17O", "quadrupole_coupling_size_MHz": 3.31, "highest_NQR_line_MHz": 0.994}}}, "structure": {"cell": {"a": 5.527, "c": 6.793}, "sites": [["Sr", "1a", 0, 0, 0], ["Sr", "2d", "1/3", "2/3", 0.3197], ["Mn", "2d", "1/3", "2/3", 0.8409], ["Ta", "1b", 0, 0, 0.5], ["O", "3e", 0.5, 0, 0], ["O", "6i", 0.1676, 0.8324, 0.6683]], "relaxed_in": "r²SCAN+U (U = 1.7 eV on Mn)", "starting_structure": "a calculated one from the Alexandria database"}, "ground_state": {"method": "r²SCAN+U", "program": "dft", "energy_above_hull_meV_per_atom": 0, "magnetic_order": "antiferromagnetic"}, "notes_on_the_results": {"notes": ["By Löwdin's projections, Mn's d orbitals hold 4.99 electrons, and dxy + dx²−y² − (dxz + dyz)/2 − dz² is −0.27, with z along the axis of Vzz. These counts move charge from anions to cations, so they compare only between sites with like neighbours, and to about 0.03 electron. A positive imbalance makes Vzz more positive, but uneven p orbitals, which aren't counted, often outweigh it.", "The gradients are those of the magnetic state, whose order, uneven filling of the orbitals or slight distortion can give a site a gradient or an asymmetry that the structure's symmetry forbids. Where it makes a site's atoms differ, the largest is given. Vzz runs from +10.0 to +13.5 at O1 and from +2.34 to +5.35 at O2. An NQR line leaves out the hyperfine field of that order, which would split it.", "The remaining notes are on the crystal's structure and ground state.", "In its magnetic order, a distortion strains the crystal by up to 2.6% and shifts atoms by up to 0.06 Å, which is averaged out in the structure that is given."]}, "run_times": {"this_property": ["r²SCAN+U single point with electric field gradients (30 atoms, 120 k-points, spin-polarised): 27 s on 16 vCPUs (AMD EPYC).", "r²SCAN+U single point (30 atoms, 120 k-points, spin-polarised): 35 s on 16 vCPUs (AMD EPYC).", "Together these used 17 vCPU-minutes."]}}